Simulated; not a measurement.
{"formula": "WMnPd6", "space_group": "P4/mmm", "property": "plasma frequency and Fermi velocity", "method": {"name": "r²SCAN", "program": "The DFT code and BoltzTraP2 26.3.1", "known_error": "In our tests on 28 metals, its plasma frequencies missed the measured ones by 13% in the median and were mostly too high, most of all in the magnets Fe and FeSn, at 1.7 and 2.6 times the measured."}, "notes": ["BoltzTraP2 interpolated the bands from 405 irreducible k-points. The sums over the Fermi surface are at 300 K, without spin–orbit coupling. The plasma frequency is Drude's, unscreened. All electrons are taken to have one mean free path λ, which isn't calculated. Correlations that make electrons heavier are left out.", "These are the figures of the magnetic order that is given, and can change much with that order.", "The remaining notes are on the crystal's structure and ground state.", "r²SCAN can give a metal moments that are too large, or that the real one lacks, and can choose the wrong order."], "structure": {"cell": {"a": 3.9, "c": 7.83}, "sites": [["W", "1a", 0, 0, 0], ["Mn", "1b", 0, 0, 0.5], ["Pd", "1c", 0.5, 0.5, 0], ["Pd", "1d", 0.5, 0.5, 0.5], ["Pd", "4i", 0, 0.5, 0.2418]], "relaxed_in": "r²SCAN", "starting_structure": "a calculated one from the Alexandria database"}, "values": {"plasma_frequency_eV": 2.68, "rms_fermi_velocity_1e5_m_per_s": 3.65, "resistivity_times_mean_free_path_1e-16_ohm_m2": 29.2, "lowest_plasma_frequency_eV": 1.84, "highest_plasma_frequency_eV": 3.01, "resistivity_times_mean_free_path_along_best_axis_1e-16_ohm_m2": 22.9, "resistivity_times_mean_free_path_along_worst_axis_1e-16_ohm_m2": 65.0, "spin_polarisation_of_current_percent": 26}, "ground_state": {"method": "r²SCAN", "program": "dft", "energy_above_hull_meV_per_atom": 16, "magnetic_order": "ferromagnetic"}, "notes_on_the_results": {"notes": ["The plasma frequency is 3.01 eV in the ab plane and 1.84 along c, with a root mean square of 2.68.", "The resistivity times λ is 22.9 × 10⁻¹⁶ Ω m² in the ab plane and 65.0 along c, with a harmonic mean of 29.2.", "The mean plasma frequency is 2.12 eV for the majority spin and 1.63 eV for the minority spin, which add in squares. In these sums the two spins have 0.22 and 0.09 states per eV and atom, with root-mean-square velocities of 3.42 and 4.16 × 10⁵ m/s. With one relaxation time, the current's spin polarisation is 26%, in favour of the majority spin."]}, "run_times": {"this_property": ["r²SCAN single point with band energies, 5 runs (8 atoms, 800 k-points, spin-polarised): from 16 s (bands at 72 k-points) to 39 s (bands at 320 k-points) on 16 vCPUs (AMD EPYC), summing to 2.0 min.", "BoltzTraP2, band interpolation and Boltzmann transport, 3 runs (8 atoms, 13 bands): from 5 s (72 irreducible k-points) to 6 s (405 irreducible k-points) on 4 vCPUs (AMD EPYC), summing to 16 s.", "Together these used 33 vCPU-minutes."]}}